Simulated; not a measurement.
{"fragment": "Ir", "formula": "Ir", "covered_by": "H*, 6 in the cell, or 5.5 a nm²", "face": "Ir(211)", "about": "Part of a network of reactions for the thermal atomic layer deposition of Ir on itself. The slab was cut from the crystal at rev-vdW-DF2's lattice (a = 3.859 Å), and is 8.5 Å thick, with its lowest 50% of atoms held. It has (111) terraces three atoms wide, between (100) steps. In rev-vdW-DF2's tests of this slab with Cl, CO and an adatom, a finer k-mesh than the energies' moved an energy of adsorption by up to 0.008 eV (0.4%), a wider cell (where the site was the same) by 0.009 eV (0.5%), and more held layers by 0.02 eV (1.2%), where the percentages are of those energies' mean size.", "method": "Plane-wave PAW DFT in our DFT code. rev-vdW-DF2 made the structures and vibrations, from starts that learned potentials proposed, and r²SCAN+rVV10, optB88-vdW and RPBE are single points on those structures. optB88-vdW is close kin to rev-vdW-DF2, so their agreement shows little. RPBE has no dispersion, so it binds large fragments too weakly, to the slab and to each other. A star marks what is adsorbed. Energies are electronic, with no zero-point energy unless they say so. PET-MAD ran with D3 dispersion. The slab is Ir72, with its lowest 36 atoms held, in a cell of 1.09 nm² by 22.5 Å, with a dipole correction. Its k-mesh is 2×2 shifted for structures and 3×3 shifted for energies, which are extrapolated from a Gaussian smearing of 0.2 eV. Each energy had a search for lower electronic states. rev-vdW-DF2's also tested for a magnet, and the other methods have spin only where it found one. In a bond or a structure the slab's atoms are marked (s) and the layer's (l), and z is from the slab's highest atom under the layer alone. Atoms count as bonded within 1.22 times the sum of their covalent radii plus 0.1 Å, and hollows of different stacking aren't told apart. Wavenumbers are with the slab held still, so by the reduced mass the stretch of a bond to one of its atoms is too low, by up to about half where that atom is much the lighter. The layer is held still too, so the stretch of a heavy atom's bond to one of its light atoms can be several times too low. The layer's copies are spectators, and whatever the equation names is added to them. Every structure has that same count, which stay whole on the slab but are arranged anew, and its energy is taken against the layer alone, as its own search arranged it, which needn't be the lowest way. What is added can squeeze the spectators into the rest of a small cell, which can cost more than on a wide face at this coverage. Only a metal atom that is added, bare or in a complex, may bond to spectators, and not if one of its ligands is their like. Any other bond to one counts as another species, and so as another step. Whether such a layer would form, or last at a process's temperature, isn't tested here.", "the_layer_alone_in_rev-vdW-DF2": {"copies_by_their_bonds": {"H to 2 Ir": 6}}, "known_errors": ["Against 9 binding energies of H, O and small molecules on Ru, Rh and Ir, derived from measurements, the mean absolute error was 0.33 eV (29% of the mean size) in rev-vdW-DF2, 0.49 (43%) in r²SCAN+rVV10, 0.33 (29%) in optB88-vdW and 0.29 (25%) in RPBE. In rev-vdW-DF2, all of them were too strong. RPBE's error is mostly that of NH₃ and two alkanes, which it binds too weakly or not at all. In rev-vdW-DF2, 7 differences between them of over 0.2 eV (0.61 on average) were 25% off, and 100% had the right sign. So rev-vdW-DF2 missed our pass mark (0.2 eV and 25%, with differences under 50% off and 85% right in sign). Trends between faces are barely tested. No measured case had a halogen, a precursor or a large ligand, or was on Mo or a compound.", "That check is of clean faces. Among spectators only two values were checked, water's binding among O on Ru and CO's barrier to burning among O on Rh (with 0.44 of a layer, against the measured 0.5), and the mean absolute error was 0.18 eV (20% of the mean size) in rev-vdW-DF2, 0.33 (37%) in r²SCAN+rVV10, 0.18 (21%) in optB88-vdW and 0.27 (30%) in RPBE. These are too few for a pass.", "A lower arrangement may exist. A fragment that is no step's reactant has seldom had such a start.", "Of 161 random states and tops on covered faces, a search twice as long from another seed found one lower by over 0.1 eV for 29 (18%), by 1.12 eV at most, and only a higher one for 25. It found one for 1 of the 2 that had none.", "In 14 random cases with no spin in the narrower cells, VASP's r²SCAN+rVV10 gave the saddles' heights over their two ends within 0.008 eV of this program's on average (1.0% of their mean size), and 0.04 eV at worst."], "search": "The learned potential PET-MAD relaxed 62 starts, and then 32 changes to the lowest. Another learned potential relaxed the lowest again. DFT relaxed 3 of the proposed structures.", "reaction": "Ir(solid) → Ir*", "its_energy_eV": {"covered": {"rev-vdW-DF2": 1.04, "r²SCAN+rVV10": 1.03, "optB88-vdW": 1.02, "RPBE": 1.03, "range": "0.02 eV, 2% of their mean size (0.02 eV without RPBE)", "signs": "agree"}, "clean": {"rev-vdW-DF2": 0.52, "r²SCAN+rVV10": 0.51, "optB88-vdW": 0.49, "RPBE": 0.47}}, "rise_from_the_clean_face_eV": {"rev-vdW-DF2": 0.51, "r²SCAN+rVV10": 0.52, "optB88-vdW": 0.53, "RPBE": 0.56, "range": "0.05 eV, 9% of their mean size (0.02 eV without RPBE)", "signs": "agree"}, "in_rev-vdW-DF2": {"bonded": "Ir to 5 Ir", "bonded_on_the_clean_face": "Ir to 5 Ir", "bonds_to_the_slab_Å": {"Ir1–Ir(s)": [2.54, 2.54, 2.62, 2.62, 2.68]}, "bader_charge_e": -0.03, "work_function_eV": {"the_layer_alone": 5.71, "with_it": 5.48}, "wavenumbers_cm-1": "110 113 152", "to_the_nearest_spectators_Å": ["Ir1–H(l) 3.27", "Ir1–H(l) 3.28", "Ir1–H(l) 4.81"], "structure_Å": "Ir1 0.00 0.00 0.68; Ir(s) 1.19 -0.79 -1.42; Ir(s) -1.01 1.00 -1.42; Ir(s) 1.46 1.78 -0.70; Ir(s) -2.40 -0.80 0.01; Ir(s) -0.30 -2.51 0.01; H(l) 1.05 -3.07 1.08; H(l) -3.23 0.39 1.10; H(l) 3.01 3.72 1.14"}, "run_times": ["a search for a fragment's layers with the learned potential PET-MAD (98 atoms): 2,523 s on 16 vCPUs (AMD EPYC).", "anneals by molecular dynamics, and relaxations with a learned potential, and not DFT (78 atoms): 129 s on one shared H100.", "relaxations with a learned potential, and not DFT, 2 runs (78 to 79 atoms): 1 s each on one shared H100.", "rev-vdW-DF2 relaxation of a slab in our DFT code, 7 runs (78 to 79 atoms): 43 to 149 s each on 16 vCPUs (AMD EPYC, Intel Xeon).", "rev-vdW-DF2 single point on a slab in our DFT code, with a search for lower electronic states, 3 runs (78 to 79 atoms): 43 to 704 s each on 16 vCPUs (AMD EPYC, Intel Xeon).", "a search for a fragment's poses with the learned potential PET-MAD (73 atoms): 60 s on 16 vCPUs (AMD EPYC).", "a search for a fragment's poses among spectators with the learned potential PET-MAD (79 atoms): 155 s on 16 vCPUs (AMD EPYC).", "r²SCAN+rVV10 single point on a slab in our DFT code, with a search for lower electronic states, 2 runs (78 to 79 atoms): 127 to 278 s each on 16 vCPUs (AMD EPYC, Intel Xeon).", "optB88-vdW single point on a slab in our DFT code, with a search for lower electronic states, 2 runs (78 to 79 atoms): 36 to 59 s each on 16 vCPUs (AMD EPYC).", "RPBE single point on a slab in our DFT code, with a search for lower electronic states, 2 runs (78 to 79 atoms): 35 to 36 s each on 16 vCPUs (AMD EPYC).", "rev-vdW-DF2 force constants of an adsorbate by finite differences in our DFT code (79 atoms): 113 s on 16 vCPUs (AMD EPYC)."]}